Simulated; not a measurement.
{"formula": "Na2Li2TcO4", "space_group": "C2/m", "property": "relaxed structure and formation energy", "method": {"name": "r²SCAN", "program": "dft", "known_error": "On oxides and halides in our tests, it missed measured formation enthalpies by 0.07 eV per atom and volumes by 1% on average. Its competing phases and elements may have used any of our builds. Put on one zero, their energies agreed within 0.13 meV per atom in nine of ten, but about one magnetic run in fifty ended in another state."}, "notes": ["A learned potential took the relaxation's first steps, and DFT finished it. No distortion of lower symmetry was looked for, except any that an order of spins or orbitals brings, so the crystal may be unstable against one.", "The hull is built from a list of measured and predicted phases of these elements, in the same method. Most of those were relaxed by a learned potential and then loosely by DFT, which in a few left the potential's cell as it was.", "In our tests the cohesive energies of 22 transition metals missed by 0.4 eV per atom on average, and a compound carries its elements' errors in proportion.", "The density takes Tc's mass number as 98.", "A label such as O1 counts that element's sites, in the structure's order.", "The formation energy is relative to bcc Na, bcc Li, hcp Tc and O₂ molecules.", "Our list of phases has no other structure of this formula, so none was compared.", "Technetium has no stable isotope, so this crystal is radioactive.", "Its gap is called direct or indirect in the zone of the magnetic cell, which is 4 times as large as the crystal's primitive cell and folds its bands.", "r²SCAN can choose the wrong magnetic order, or give one to a crystal that really has none."], "caution": "Some of these results are doubtful; see the notes after them.", "structure": {"cell": {"a": 10.764, "b": 3.109, "c": 7.689, "beta": 128.35}, "sites": [["Na", "4i", 0.1736, 0, 0.7853], ["Li", "4i", 0.3441, 0, 0.6213], ["Tc", "2a", 0, 0, 0], ["O", "4i", 0.2154, 0, 0.3022], ["O", "4i", 0.4376, 0, 0.111]], "relaxed_in": "r²SCAN", "before_relaxation": {"source": "a calculated one from the Alexandria database", "space_group": "C2/m", "cell": {"a": 10.904, "b": 3.182, "c": 7.763, "beta": 128.16}, "sites": [["Na", "4i", 0.1747, 0, 0.7861], ["Li", "4i", 0.3442, 0, 0.6227], ["Tc", "2a", 0, 0, 0], ["O", "4i", 0.2155, 0, 0.3017], ["O", "4i", 0.4384, 0, 0.1096]]}}, "values": {"formation_energy_eV_per_atom": -1.85, "energy_above_hull_meV_per_atom": 21, "cohesive_energy_eV_per_atom": 4.4, "band_gap_eV": 1.68, "gap_is_direct": false, "least_direct_gap_eV": 1.7, "density_g_per_cm3": 3.65, "volume_Å3_per_atom": 11.21, "magnetic_order": "antiferromagnetic", "kind_of_order_is_decided_in_this_method": true, "net_moment_μB_per_formula_unit": 0.0, "dimensions_of_bonding": 3, "is_polar": false, "nearest_neighbours_Å": {"Li–O": 1.91, "Tc–O": 2.02, "Na–O": 2.3}, "neighbours": {"Na": "5 O (2 at 2.30, 1 at 2.35 and 2 at 2.38 Å) [distorted NaO₅ square pyramid]", "Li": "4 O (2 at 1.91, 1 at 1.93 and 1 at 1.94 Å) [LiO₄, with angles of 95, 106, 109 and 142°]", "Tc": "6 O (2 at 2.02 and 4 at 2.08 Å) [TcO₆ octahedron, angles 83 to 97°]", "O1": "3 Li (2 at 1.91 and 1 at 1.93 Å), 1 Tc at 2.02 Å and 2 Na at 2.30 Å", "O2": "1 Li at 1.94 Å, 2 Tc at 2.08 Å and 3 Na (1 at 2.35 and 2 at 2.38 Å)"}, "shortest_distances_of_other_pairs_Å": {"Li–Li": 2.3, "Li–Tc": 2.77, "Na–Li": 2.8, "Na–Na": 3.05, "Tc–Tc": 3.11, "Na–Tc": 3.17}, "lowest_mixture_of_other_formulas": [{"formula": "Na2TcO3", "space_group": "C2/m", "share_of_atoms": 0.667, "formation_energy_eV_per_atom": -1.815, "structure_is_by_analogy": true}, {"formula": "Li2O", "space_group": "Fm-3m", "share_of_atoms": 0.333, "formation_energy_eV_per_atom": -1.982, "structure_is_from": "the Materials Project"}], "energy_above_that_mixture_meV_per_atom": 21}, "notes_on_the_results": {"notes": ["Through its 5 O, Na shares edges with 4 Na, 1 Li and 3 Tc, and corners with 7 Li and 2 Tc. Through its 4 O, Li shares edges with 1 Na, 2 Li and 2 Tc, and corners with 7 Na, 2 Li (Li–O–Li 109°) and 1 Tc. Through its 6 O, Tc shares edges with 6 Na, 4 Li and 2 Tc, and corners with 4 Na and 2 Li.", "In its magnetic order, a distortion shifts atoms by up to 0.03 Å, which is averaged out in the structure that is given.", "Without a U, the gap in r²SCAN of a compound with moments on an open d shell can be several times too narrow."]}, "run_times": {"relaxation_and_ground_state": ["The learned potential PET-MAD, first guess at the structure, which DFT may not use (9 atoms): 11 s on 4 vCPUs (AMD EPYC).", "r²SCAN single point, 12 runs: from 5 s (9 atoms, 108 k-points, light settings) to 16 s (18 atoms, 60 k-points, spin-polarised, light settings) on 4 vCPUs, summing to 97 s.", "r²SCAN single point, 10 runs (spin-polarised): from 3 s (18 atoms, 60 k-points, light settings) to 38 s (18 atoms, 240 k-points) on 16 vCPUs, summing to 2.5 min.", "r²SCAN relaxation, 6 runs (spin-polarised): from 9 s (9 atoms, 200 k-points, 2 steps) to 78 s (36 atoms, 48 k-points, 7 steps) on 16 vCPUs (Intel Xeon), summing to 3.5 min.", "r²SCAN single point with band energies, 2 runs (36 atoms, 120 k-points, spin-polarised): 59 s (bands at 52 k-points) and 2.2 min (bands at 107 k-points) on 16 vCPUs.", "Together these used 2.6 vCPU-hours."]}}